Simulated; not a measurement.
{"formula": "La4SnSbS2", "space_group": "P2/m", "property": "optical response and colour of a metal", "method": {"name": "r²SCAN+rVV10", "program": "dft", "known_error": "In our tests on 21 metals, its reflectance near 633 nm missed the measured one by 4 percentage points in the median, but by 19 to 28 in copper, TiN and AuAl₂, and in an earlier test by 38 in VN."}, "notes": ["The spectrum is that of independent particles, without local fields or spin–orbit coupling. The free electrons' damping isn't calculated, but taken as 0.1 eV. The transitions between bands are smeared by 0.1 eV, and their lifetimes, which would smooth peaks and dips, are left out.", "A reflectance is a flat surface's at normal incidence, and the colour is that of its mirror reflection in daylight. They and ε are means over polarisations. The film is free-standing and has that mean ε, and the sunlight is AM1.5G. The sphere is far smaller than the wavelength, and a value for a range is a mean over photon energy. The dip is the lowest clear local minimum from 390 to 750 nm, and its place is only rough.", "r²SCAN+rVV10 misplaces the f levels of La, so the transitions from or to them are unreliable.", "The lowest plasmon is taken as the first energy at which ε₁ rises through zero with an ε₂ under 2, or under 5 if that zero is sharp. The strongest peak of energy loss can lie far higher. Over 8 eV ε₁ often grazes zero, so the plasmon can be many eV wide, and another zero could have counted. Its energy hasn't been tested against measurement."], "values": {"unscreened_plasma_energy_of_free_electrons_eV": 2.96, "polarisation_of_plasmon_and_onset": "none, as they are those of the mean ε", "lowest_plasmon_eV": 11.35, "interband_onset_eV": null, "reflectance_percent": {"450 nm": 33, "550 nm": 32, "633 nm": 33, "650 nm": 33}, "permittivity_at_633_nm": {"ε1": 5.4, "ε2": 8.3}, "dip_in_reflectance": {"wavelength_nm": 570, "reflectance_percent": 31}, "interband_ε2": {"0.5 eV": 5.3, "0.75 eV": 7.8, "1 eV": 9.7, "1.25 eV": 10, "1.5 eV": 9.8, "2 eV": 8.1, "3 eV": 7.7, "5 eV": 6.7}, "colour_CIELAB": {"L*": 64, "a*": -1, "b*": -1, "C*": 2}, "sunlight_absorbed_by_an_opaque_piece_percent": 64, "daylight_through_a_10_nm_film_percent": 45, "width_of_hyperbolic_range_eV": 0.0, "absorption_of_a_small_sphere_in_water_um2_per_um3": {"400 to 700 nm": 16, "700 to 1350 nm": 8.3}, "mean_interband_ε2_from_800_to_2500_nm": 8.8}, "structure": {"cell": {"a": 7.671, "b": 4.427, "c": 7.548, "beta": 109.74}, "sites": [["La", "2m", 0.2426, 0, 0.7333], ["La", "2n", 0.2541, 0.5, 0.2661], ["Sn", "1a", 0, 0, 0], ["Sb", "1e", 0.5, 0.5, 0], ["S", "1f", 0, 0.5, 0.5], ["S", "1g", 0.5, 0, 0.5]], "relaxed_in": "r²SCAN+rVV10", "starting_structure": "a guess, made by putting other elements into a known structure and scaling its cell"}, "ground_state": {"method": "r²SCAN+rVV10", "program": "dft", "energy_above_hull_meV_per_atom": 57, "magnetic_order": "none"}, "notes_on_the_results": {"notes": ["The mean ε₁ first rises through zero at 0.71 eV, but with an ε₂ of 9.6 that is too damped to count as a plasmon. The lowest zero that is sharp, or has little loss, is the plasmon at 11.35 eV.", "Up to 8 eV, the mean ε₂ of the transitions between bands has local peaks of 10 at 1.2 eV, 9.5 at 2.5 eV and 7.8 at 6.2 eV. It is already over 1 at 0.3 eV, the lowest energy that is looked at, so no onset is given. A clear window, in which it stays under 1 just above the plasmon, is looked for only where the plasmon lies under 5 eV.", "At 633 nm, depending on the polarisation, the reflectance runs from 31 to 35%, a contrast of 4 points.", "Between 0.5 and 5 eV, a small sphere of it in water absorbs with its most prominent peak at 0.68 eV, where its cross-section for each volume is 8.0 μm² per μm³ and ε is −3.1 + 6.2i for the polarisation that absorbs most. By 5 eV that cross-section has risen further, to 43. The sphere's plasmon needs ε₁ near −3.5 and a small ε₂.", "From 6.21 eV to 7.02 eV, ε₁ is negative for one polarisation and positive for another, and that is the widest of several such stretches. But to count as hyperbolic it has to be larger in size than ε₂ in both, and no such range is 0.05 eV wide. Within that stretch it comes nearest at 6.92 eV, where ε is −0.83 + 6.5i along b and 0.93 + 7.1i nearly perpendicular to the ab plane."]}, "run_times": {"this_property": ["r²SCAN+rVV10 single point with independent-particle optics (8 atoms, 250 k-points, 158 bands, k·p interpolation between the k-points): 68 s on 16 vCPUs (Intel Xeon)."]}}